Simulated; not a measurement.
{"formula": "Ag8InGa2", "space_group": "C2/m", "property": "plasma frequency and Fermi velocity", "method": {"name": "r²SCAN", "program": "The DFT code and BoltzTraP2 26.3.1", "known_error": "In our tests on 28 metals, its plasma frequencies missed the measured ones by 13% in the median and were mostly too high, most of all in the magnets Fe and FeSn, at 1.7 and 2.6 times the measured."}, "notes": ["The sums over the Fermi surface are at 300 K, without spin–orbit coupling. The plasma frequency is Drude's, unscreened. All electrons are taken to have one mean free path λ, which isn't calculated. Correlations that make electrons heavier are left out."], "caution": "Some of these results are doubtful; see the notes after them.", "structure": {"cell": {"a": 14.869, "b": 4.133, "c": 6.468, "beta": 105.25}, "sites": [["Ag", "4i", 0.0943, 0, 0.461], ["Ag", "4i", 0.183, 0, 0.9195], ["Ag", "4i", 0.3569, 0, 0.7961], ["Ag", "4i", 0.4518, 0, 0.2721], ["In", "2a", 0, 0, 0], ["Ga", "4i", 0.2761, 0, 0.3555]], "relaxed_in": "r²SCAN", "starting_structure": "a calculated one from the Alexandria database"}, "values": {"plasma_frequency_eV": 6.88, "rms_fermi_velocity_1e5_m_per_s": 10.6, "resistivity_times_mean_free_path_1e-16_ohm_m2": 11.6, "lowest_plasma_frequency_eV": 6.6, "highest_plasma_frequency_eV": 7.17, "resistivity_times_mean_free_path_along_best_axis_1e-16_ohm_m2": 11.2, "resistivity_times_mean_free_path_along_worst_axis_1e-16_ohm_m2": 12.0}, "ground_state": {"method": "r²SCAN", "program": "dft", "energy_above_hull_meV_per_atom": 21, "magnetic_order": "none"}, "notes_on_the_results": {"notes": ["The plasma frequency is 7.17 eV at 31° from [101], 6.87 along b and 6.60 at 13° from [10−1], with a root mean square of 6.88. On their own k-mesh, these sums have 0.28 states per eV and atom at the Fermi level.", "The resistivity times λ is 11.2 × 10⁻¹⁶ Ω m² at 20° from the normal to the ab plane, 11.7 along b and 12.0 along [10−1], with a harmonic mean of 11.6.", "A check of the slopes at some points suggests that the interpolation makes the plasma frequency about 3% too low."]}, "run_times": {"this_property": ["r²SCAN single point with band energies, 20 runs (11 atoms, 240 k-points): from 12 s (bands at 121 k-points) to 34 s (bands at 835 k-points) on 16 vCPUs (AMD EPYC), summing to 8.6 min.", "BoltzTraP2, band interpolation and Boltzmann transport, 4 runs (11 atoms, 6 bands): from 10 s (121 irreducible k-points) to 35 s (2,507 irreducible k-points) on 4 vCPUs (AMD EPYC), summing to 72 s.", "BoltzTraP2, band interpolation and Boltzmann transport (11 atoms, 6 bands, 6,959 irreducible k-points): 2.1 min on 32 vCPUs (AMD EPYC).", "Together these used 3.5 vCPU-hours."]}}